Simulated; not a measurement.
{"guest": "Ta", "face": "tetragonal WSi₂(112)", "about": "Ta in place of Si, from the face inwards. That bears on whether it gathers at the face of a growing film of WSi2, or is buried in it. The face was cut from the crystal with a = 3.23, c = 7.86 Å, with Si outermost. Its outer atoms shift off their symmetric places, in patterns that lie within 0.02 eV a cell of one another.", "method": "Plane-wave PAW DFT in VASP 6.6.1, with its usual datasets at 450 eV. rev-vdW-DF2 made the structures, from the proposals of the learned potential PET-MAD. RPBE, BEEF-vdW and r²SCAN+rVV10 are single points on those, with all lengths scaled to each one's own lattice. The face is an ideal one, in a small cell with no other defect, and energies are electronic unless they say otherwise. The slab is W20Si48, 10.4 Å thick with its lowest 20 atoms held, in a cell of 0.83 nm² by 24 Å. Its k-mesh is 3×2 shifted for structures and 4×4 shifted for energies, which are extrapolated from a Gaussian smearing of 0.2 eV, and have a dipole correction. The slab's runs have no spin, and each state was tested for a magnet from one start in rev-vdW-DF2. Against rev-vdW-DF2's, lengths are +0.5% in RPBE, +0.0% in BEEF-vdW, -0.6% in r²SCAN+rVV10. The guest is counted from solid Ta, and the atom that it replaces from solid Si, which needn't be in equilibrium with this compound.", "search": "One Si atom was replaced in each of 4 of its planes. At each site, PET-MAD relaxed 32 starts up to 1.5 Å off the site, and DFT the lowest one or two that stayed within 2.4 Å of it and left the other atoms on theirs. Any structure in which whole planes of the film had slid was set aside, even if lower, since these values are for the unfaulted film. The guest may be lower between the atoms, on top of the face, or where a neighbour has filled the site, none of which is sought here, and nor is any barrier.", "known_errors": ["Our check against measurements, mostly quoted ones, had only lone atoms in pure metals, with no halogen and only two on a lattice site. It added the interstitials' zero-point energies. For the deepest H's energy against the enthalpy of solution in the bulk, in 14 cases (H), rev-vdW-DF2 was off by a mean 0.11 eV (24% of their mean size), and by 21% in the changes between them, which met our mark. The first figure is 42% in RPBE, 52% in BEEF-vdW and 23% in r²SCAN+rVV10. For the face's state against the deepest, beside the enthalpy of segregation, in 15 cases (C, S, Si and H), rev-vdW-DF2 was off by a mean 0.29 eV (23% of their mean size), and by 56% in the changes between them, which missed our mark. The first figure is 25% in RPBE, 25% in BEEF-vdW and 30% in r²SCAN+rVV10. Those on a lattice site were off by 0.70 eV (50%) and 0.75 eV (79%), against measurements that we had marked beforehand as weak.", "In random samples, the differences between a case's states and tops moved by a mean 0.01 eV (1% of their mean size) and at most 0.10 eV, in 174 cases, with two more k-points each way in rev-vdW-DF2. Lone atoms' formation energies then moved by a mean 0.01 eV (1% of their mean size) and at most 0.14 eV, in 171 cases. The Bader charges' grid wasn't tested.", "Our DFT code, a second code with its own datasets, differed on the energies between states and tops by a mean 0.02 eV (1% of their mean size) and at most 0.14 eV, in 122 cases, and in r²SCAN+rVV10 by a mean 0.02 eV (1% of their mean size) and at most 0.15 eV, in 122 cases. It didn't repeat the formation energies.", "On lattice sites, a larger slab moved those differences in rev-vdW-DF2 by a mean 0.11 eV (13% of their mean size) and at most 0.53 eV, in 18 cases, and the formation energies by a mean 0.09 eV (5% of their mean size) and at most 0.59 eV, in 20 cases.", "Between the atoms, a larger slab moved those differences in rev-vdW-DF2 by a mean 0.08 eV (4% of their mean size) and at most 0.37 eV, in 9 cases, and the formation energies by a mean 0.05 eV (4% of their mean size) and at most 0.20 eV, in 9 cases.", "With three times the starts, on the same potential, 1 of 119 states and 1 of 15 tops were new or over 0.05 eV lower."], "sites": [{"site_under_the_outermost_atoms_Å": 0.0, "the_guest_lies": "in the site", "formation_energy_eV": {"rev-vdW-DF2": 1.36, "RPBE": 1.27, "BEEF-vdW": 1.3, "r²SCAN+rVV10": 1.34, "range": "0.09 eV, 7% of their mean size", "signs": "agree"}, "energy_over_that_at_4.4_Å_eV": {"rev-vdW-DF2": -0.16, "RPBE": -0.24, "BEEF-vdW": -0.27, "r²SCAN+rVV10": -0.29, "range": "0.13 eV, 54% of their mean size", "signs": "agree"}, "in_rev-vdW-DF2": {"move_off_the_site_Å": 0.1, "height_over_the_clean_face's_outermost_atoms_Å": 0.09, "nearest_neighbours_Å": {"Si": [2.63, 2.64, 2.64, 2.99, 3.0], "W": [2.64, 2.65]}, "bader_charge_e": 0.76, "largest_move_of_a_film_atom_Å": 0.14, "it_and_its_neighbours_Å": "Ta 0.00 0.00 0.09; Si -2.27 1.25 -0.38; W 0.00 -2.27 -1.25; Si 2.27 1.25 -0.38; Si 0.00 0.03 -2.55; W 0.00 2.28 -1.26; Si -2.27 -1.03 -1.57; Si 2.28 -1.03 -1.57"}}, {"site_under_the_outermost_atoms_Å": 0.5, "the_guest_lies": "in the site", "formation_energy_eV": {"rev-vdW-DF2": 1.24, "RPBE": 1.16, "BEEF-vdW": 1.16, "r²SCAN+rVV10": 1.16, "range": "0.08 eV, 7% of their mean size", "signs": "agree"}, "energy_over_that_at_4.4_Å_eV": {"rev-vdW-DF2": -0.28, "RPBE": -0.36, "BEEF-vdW": -0.41, "r²SCAN+rVV10": -0.47, "range": "0.19 eV, 50% of their mean size", "signs": "agree"}, "in_rev-vdW-DF2": {"move_off_the_site_Å": 0.35, "height_over_the_clean_face's_outermost_atoms_Å": -0.51, "nearest_neighbours_Å": {"Si": [2.5, 2.67, 2.7, 2.79], "W": [2.67, 2.76, 2.84]}, "bader_charge_e": 0.79, "largest_move_of_a_film_atom_Å": 0.33, "it_and_its_neighbours_Å": "Ta 0.00 0.00 -0.51; Si 0.07 -2.08 -1.88; W 0.06 0.33 -3.15; Si -2.45 -0.82 0.17; Si 2.49 -0.82 0.13; W -2.24 1.47 -1.21; Si 0.06 2.63 -1.45; W 2.34 1.46 -1.20"}}, {"site_under_the_outermost_atoms_Å": 2.5, "the_guest_lies": "in the site", "formation_energy_eV": {"rev-vdW-DF2": 1.23, "RPBE": 1.24, "BEEF-vdW": 1.28, "r²SCAN+rVV10": 1.27, "range": "0.05 eV, 4% of their mean size", "signs": "agree"}, "energy_over_that_at_4.4_Å_eV": {"rev-vdW-DF2": -0.29, "RPBE": -0.28, "BEEF-vdW": -0.3, "r²SCAN+rVV10": -0.36, "range": "0.08 eV, 26% of their mean size", "signs": "agree"}, "in_rev-vdW-DF2": {"move_off_the_site_Å": 0.13, "height_over_the_clean_face's_outermost_atoms_Å": -2.42, "nearest_neighbours_Å": {"Si": [2.65, 2.66, 2.7, 2.73, 2.74, 3.1, 3.13, 3.22], "W": [2.66, 2.66, 2.68, 2.72, 2.75]}, "bader_charge_e": 0.88, "largest_move_of_a_film_atom_Å": 0.49, "it_and_its_neighbours_Å": "Ta 0.00 0.00 -2.42; Si 0.08 -2.28 -3.77; W 0.08 -2.32 -1.13; Si -2.23 -1.11 -1.50; W 0.08 2.35 -1.17; W -2.25 1.24 -3.16; Si 0.06 2.34 -3.77; W 0.07 0.07 -5.14; Si 0.48 -0.05 0.27; Si 2.37 -1.05 -1.55; W 2.36 1.21 -3.14; Si -2.11 1.21 -0.49; Si -2.20 -1.05 -4.38; Si 2.33 -1.06 -4.38"}}, {"site_under_the_outermost_atoms_Å": 4.4, "the_guest_lies": "in the site", "formation_energy_eV": {"rev-vdW-DF2": 1.52, "RPBE": 1.51, "BEEF-vdW": 1.57, "r²SCAN+rVV10": 1.63, "range": "0.12 eV, 8% of their mean size", "signs": "agree"}, "in_rev-vdW-DF2": {"move_off_the_site_Å": 0.54, "height_over_the_clean_face's_outermost_atoms_Å": -3.88, "nearest_neighbours_Å": {"W": [2.54, 2.62, 2.8, 2.8, 3.17], "Si": [2.65, 2.65, 2.75, 2.83, 2.83, 2.83, 2.96]}, "bader_charge_e": 0.85, "largest_move_of_a_film_atom_Å": 0.49, "it_and_its_neighbours_Å": "Ta 0.00 0.00 -3.88; W 0.00 2.40 -3.05; W 0.00 -2.51 -3.13; Si -2.32 -1.28 -3.80; Si 2.32 -1.28 -3.80; Si 0.00 -0.02 -1.12; W 2.29 1.06 -5.10; W -2.29 1.06 -5.10; Si -2.25 1.05 -2.51; Si 0.00 2.14 -5.73; Si 2.25 1.05 -2.50; Si 0.00 -2.31 -5.72; W 0.00 -0.09 -7.04"}}], "run_times": ["rev-vdW-DF2 single points on a crystal at several volumes in VASP, 3 runs (1 to 3 atoms): 327 to 398 s each on 16 vCPUs (AMD EPYC, Intel Xeon).", "RPBE single points on a crystal at several volumes in VASP, 3 runs (1 to 3 atoms): 23 to 76 s each on 16 vCPUs (AMD EPYC, Intel Xeon).", "BEEF-vdW single points on a crystal at several volumes in VASP, 3 runs (1 to 3 atoms): 386 to 552 s each on 16 vCPUs (AMD EPYC).", "r²SCAN+rVV10 single points on a crystal at several volumes in VASP, 3 runs (1 to 3 atoms): 97 to 367 s each on 16 vCPUs (AMD EPYC).", "a search with the learned potential PET-MAD, 5 runs (68 atoms): 43 to 108 s each on 16 vCPUs (AMD EPYC).", "rev-vdW-DF2 relaxation of a slab in VASP, with the learned potential PET-MAD choosing the steps, 8 runs (68 atoms): 506 to 1,031 s each on 16 vCPUs (AMD EPYC, Intel Xeon).", "rev-vdW-DF2 single point on a slab in VASP, with Bader's charges by critic2, 6 runs (68 atoms): 547 to 707 s each on 16 vCPUs (AMD EPYC, Intel Xeon).", "RPBE, BEEF-vdW and r²SCAN+rVV10 single points on a slab in VASP, 5 runs (68 atoms): 1,911 to 3,207 s each on 16 vCPUs (AMD EPYC, Intel Xeon).", "rev-vdW-DF2 test for spin in VASP, 5 runs (68 atoms): 914 to 3,058 s each on 16 vCPUs (AMD EPYC, Intel Xeon)."]}